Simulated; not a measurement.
{"formula": "YZrBi", "space_group": "P4/nmm", "property": "magnetic ground state among collinear orders", "method": {"name": "r²SCAN+rVV10", "program": "dft", "known_error": "On metals with no moment on V to Ni or in an f shell in our tests, it told rightly whether a magnet has a net moment or is an antiferromagnet in 4 of 7, gave moments to 7 of 18 that have no magnetic order, and made weak magnets' moments several times too large. Its competing phases and elements may have used any of our builds. Put on one zero, their energies agreed within 0.13 meV per atom in nine of ten, but about one magnetic run in fifty ended in another state."}, "notes": ["The moments are spins alone, and a site's is that within a sphere whose radius is about 0.4 of its atom's shortest bond.", "The values leave out spin–orbit coupling.", "r²SCAN+rVV10 can give a metal moments that are too large, or that the real one lacks, and can choose the wrong order."], "caution": "Some of these results are doubtful; see the notes after them.", "values": {"magnetic_order": "ferromagnetic", "kind_of_order_is_decided_in_this_method": false, "net_moment_μB_per_formula_unit": 0.51, "magnetisation_T": 0.075, "site_moments_μB": {"Y": 0.14, "Zr": 0.12}, "spin_polarisation_at_fermi_level_percent": -27}, "structure": {"origin_choice": 2, "cell": {"a": 4.341, "c": 8.4}, "sites": [["Y", "2c", 0.25, 0.25, 0.353], ["Zr", "2a", 0.75, 0.25, 0], ["Bi", "2c", 0.25, 0.25, 0.7356]], "relaxed_in": "r²SCAN+rVV10", "starting_structure": "a calculated one from the Alexandria database"}, "ground_state": {"method": "r²SCAN+rVV10", "program": "dft", "energy_above_hull_meV_per_atom": 39}, "notes_on_the_results": {"notes": ["The polarisation is averaged over about 0.1 eV, and is negative since it favours the minority spin.", "The magnetic order is undecided, since a rougher run with opposed spins, which are slight within the atomic spheres, ended near or below parallel spins and wasn't followed up. The values are for the lowest of the other states.", "No state is clearly lower than this one, of those found from six collinear starts. One rougher run, whose opposed spins are slight within the atomic spheres, ended 0.6 meV per Y or Zr atom above parallel spins, and isn't counted among the other states.", "Its states at the Fermi level have no value with spin–orbit coupling, since the ground state and the further runs with it and without it don't all have the same net moment, which may or may not be the coupling's doing."]}}